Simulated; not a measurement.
{"material": "amorphous Sb₃₇Ge₂₇Te₃₆", "family": "selector and phase-change alloys", "design": {"base": "Ge", "second": "Sb", "second_percent": 37, "third": "Te", "third_percent": 36, "fourth": null, "fourth_percent": 0}, "nominal_atomic_percent": {"Ge": 27.0, "Sb": 37.0, "Te": 36.0}, "method": "One cell of this glass, which learned potentials quenched from the melt and DFT then relaxed. One cell's values scatter about the glass's. The melts were cooled under a load, which was chosen to bring six trial glasses near their measured densities. So fast a quench leaves more disorder than a real glass has, and the composition may really crystallise or unmix. VASP then calculated the cells in r²SCAN+rVV10 at one k-point, without spin. A cell counts as relaxed if no force is over 0.15 eV/Å. A learned potential proposes how the ions follow a strain or a field, and directions in which it slides are pinned. That can leave one cell's modulus a fifth too high. The moduli are Voigt's averages, an upper bound. Neighbours are counted within 0.4 Å of the sum of their covalent radii but not across four-membered rings, and their means are over the atoms. The mean bond length averages each kind of bond's median. The formation energy is from the elements' crystals and molecules, whose runs had their own cutoff and k-meshes, with no correction. The electrons' responses are plain r²SCAN's. The spectrum is of independent electrons on a finer mesh, with the empty bands raised by HSE06's shift. Tauc's line is fitted where α is 100,000 to 400,000 per cm. The index is at 1550 nm, from that spectrum alone. The index leaves out the defects' absorption, below the Tauc gap or under 0.25 eV in r²SCAN. A nearly gapless cell's index can be a fifth from the others'.", "check_against_measurements": {"summary": "Against measurements on chalcogenide films and glasses, this method's mean error, and its root-mean-square error in a change, were: density 3% low and 4% (32 cases, and 1 with no value); Young's modulus 14% low and 20% (32 cases); index 7% high and 11% (18 cases); dielectric constant κ 4% high and 24% (8 cases, and 2 with no value); Tauc gap 22% low and 29% (27 cases). Over amorphous materials of all sorts, they were 1% high and 2% for 50 bond lengths, and 1% high and 13% for 53 coordination numbers. Between like materials the Tauc gap did no better than predicting no change. There were too few cases to judge dielectric constant κ. No formation energy or thermal conductivity was compared.", "properties": {"density": {"bar": "met", "least_change_taken_as_resolved": "10%"}, "Young's modulus": {"bar": "missed, with an error in a change of 20%, against a bar of 13% and 44% for predicting no change", "least_change_taken_as_resolved": "22%"}, "refractive index": {"bar": "missed, with an error in a change of 11%, against a bar of 3.5% and 22% for predicting no change", "least_change_taken_as_resolved": "13%"}, "mean bond length": {"bar": "missed, with an error in a change of 2.7% among films, against a bar of 2% and 22% for predicting no change", "least_change_taken_as_resolved": "4%"}, "mean coordination number": {"bar": "missed, with an error in a change of 13% (15% among films), against a bar of 10% and 69% for predicting no change", "least_change_taken_as_resolved": "17%"}}, "failed": {"Tauc gap, between like materials": "an error in a change of 29%, against a bar of 9% and 24% for predicting no change"}}, "atoms_in_the_cell": {"Ge": 28, "Sb": 38, "Te": 37}, "density_g_per_cm3": 5.803, "youngs_modulus_gpa": 28.682, "mean_coordination": 3.107, "mean_bond_length_angstrom": 2.771, "formation_energy_ev_per_atom": 0.084, "refractive_index": 5.417, "tauc_gap_ev": 0.323, "bulk_modulus_gpa": 22.371, "shear_modulus_gpa": 11.149, "hse06_gap_between_levels_at_gamma_ev": 0.53, "failures": ["It gave no response to a field. Its gap in r²SCAN is under 0.25 eV, which is too narrow for a finite field."], "structure_from_the_learned_potential": {"cubic_cell_side_angstrom": 14.735, "positions_angstrom": {"Ge": [[2.177, 0.058, 7.107], [7.353, 3.339, 8.115], [6.501, 1.006, 7.822], [10.102, 0.154, 3.008], [0.441, 11.101, 12.447], [9.105, 5.503, 12.786], [9.674, 8.312, 6.233], [10.8, 2.497, 3.454], [6.226, 5.412, 0.689], [1.872, 14.378, 11.364], [13.23, 2.413, 2.878], [8.603, 11.544, 13.926], [10.837, 6.987, 4.574], [9.778, 3.973, 1.744], [14.637, 2.478, 13.134], [14.646, 11.245, 2.362], [1.58, 1.229, 4.913], [9.332, 10.345, 4.885], [7.635, 7.129, 6.881], [6.806, 13.834, 1.332], [3.639, 4.157, 8.081], [9.354, 6.231, 2.706], [1.942, 11.085, 8.433], [2.086, 3.71, 4.698], [1.51, 0.994, 9.326], [5.764, 4.675, 9.365], [1.766, 3.436, 9.557], [3.798, 3.284, 2.909]], "Sb": [[10.296, 3.214, 6.012], [7.739, 4.642, 5.832], [13.083, 10.235, 6.217], [3.439, 11.96, 0.055], [4.88, 9.415, 11.402], [0.697, 4.991, 13.511], [11.503, 9.391, 11.718], [5.452, 3.673, 11.844], [11.832, 12.752, 2.64], [9.495, 14.57, 11.742], [7.384, 11.197, 1.539], [14.014, 4.324, 9.056], [7.474, 3.0, 0.733], [6.921, 7.116, 9.489], [5.462, 13.072, 9.5], [7.085, 13.022, 12.281], [5.17, 14.281, 14.077], [0.749, 7.78, 4.069], [10.306, 10.173, 2.382], [12.665, 8.762, 3.735], [2.728, 5.905, 6.264], [11.504, 4.299, 14.419], [9.935, 11.326, 8.328], [9.68, 3.088, 9.401], [9.034, 0.307, 0.578], [13.646, 0.277, 9.105], [12.965, 10.374, 13.982], [1.666, 12.23, 4.225], [5.648, 14.539, 3.629], [11.395, 8.818, 8.149], [14.412, 7.892, 14.35], [6.847, 11.162, 5.362], [2.73, 4.929, 11.489], [1.423, 7.558, 10.426], [7.034, 7.508, 2.175], [10.22, 7.619, 0.56], [5.574, 8.551, 5.948], [12.661, 6.43, 1.415]], "Te": [[2.894, 0.832, 2.486], [1.52, 9.113, 1.718], [4.143, 11.754, 2.846], [14.152, 13.536, 11.794], [6.377, 2.708, 3.397], [4.976, 1.083, 10.118], [4.832, 6.931, 3.784], [13.49, 6.296, 11.876], [9.596, 6.247, 10.232], [13.913, 0.239, 4.15], [10.913, 12.862, 14.386], [12.856, 2.352, 11.212], [0.316, 4.323, 2.786], [9.3, 0.185, 8.961], [2.78, 8.381, 12.975], [6.425, 6.266, 12.945], [3.657, 4.853, 0.81], [14.53, 9.982, 9.987], [12.898, 1.673, 0.316], [4.038, 12.931, 6.93], [13.88, 2.4, 6.956], [8.55, 2.828, 12.062], [7.121, 10.546, 8.203], [4.379, 2.256, 6.428], [5.53, 9.836, 14.564], [2.013, 9.805, 5.686], [8.758, 9.367, 12.496], [0.351, 6.692, 7.552], [8.39, 14.445, 4.931], [11.158, 12.232, 5.505], [11.114, 12.076, 10.751], [0.116, 13.009, 7.234], [2.236, 1.309, 13.35], [12.195, 5.231, 5.868], [3.325, 11.993, 11.168], [0.656, 13.068, 0.61], [3.734, 8.481, 8.909]]}}, "structure_relaxed_by_dft": {"cubic_cell_side_angstrom": 14.823, "positions_angstrom": {"Ge": [[2.065, 14.738, 7.213], [7.406, 3.2, 8.088], [6.379, 0.928, 7.792], [10.209, 0.132, 3.174], [0.421, 11.579, 13.328], [9.131, 5.399, 12.759], [9.703, 8.325, 6.348], [10.909, 2.534, 3.434], [6.283, 5.358, 0.571], [1.659, 14.118, 11.318], [13.346, 2.464, 2.844], [8.531, 11.439, 13.905], [10.876, 7.126, 4.589], [9.812, 4.044, 1.747], [14.765, 2.582, 13.086], [14.619, 11.313, 2.434], [1.713, 1.16, 4.945], [9.223, 10.32, 4.968], [7.725, 7.015, 6.874], [6.928, 13.779, 1.411], [3.672, 4.105, 7.977], [9.448, 6.346, 2.697], [2.294, 11.372, 9.025], [2.02, 3.717, 4.634], [1.374, 0.93, 9.427], [5.805, 4.616, 9.283], [1.831, 3.369, 9.517], [3.796, 3.287, 2.836]], "Sb": [[10.465, 3.264, 6.006], [7.862, 4.558, 5.801], [13.036, 10.36, 6.279], [3.479, 12.134, 0.068], [5.036, 9.306, 11.469], [0.905, 5.07, 13.402], [12.04, 9.629, 11.743], [5.369, 3.633, 11.784], [12.077, 12.922, 3.183], [9.902, 14.64, 11.914], [7.339, 11.091, 1.512], [14.227, 4.425, 9.015], [7.525, 2.974, 0.729], [7.014, 7.031, 9.448], [5.865, 13.208, 9.575], [7.299, 13.283, 12.378], [5.332, 14.403, 14.245], [0.611, 7.845, 4.048], [10.215, 10.586, 2.439], [12.694, 8.953, 3.745], [2.773, 5.894, 6.192], [11.498, 4.367, 14.443], [9.902, 11.265, 8.67], [9.723, 2.978, 9.43], [9.209, 0.153, 0.689], [13.614, 0.554, 8.723], [12.994, 10.324, 14.354], [1.566, 12.243, 4.327], [5.723, 14.602, 3.67], [11.472, 8.843, 8.239], [14.517, 7.902, 14.479], [6.686, 10.998, 5.397], [2.832, 5.067, 11.278], [1.312, 7.876, 10.478], [7.109, 7.478, 2.053], [10.256, 8.03, 0.682], [5.562, 8.342, 5.924], [12.612, 6.487, 1.351]], "Te": [[3.03, 0.77, 2.441], [1.478, 9.235, 1.721], [4.068, 11.887, 2.918], [13.917, 13.717, 12.267], [6.397, 2.718, 3.343], [4.84, 1.037, 10.112], [4.856, 6.944, 3.608], [13.729, 6.378, 11.839], [9.611, 6.136, 10.194], [14.049, 0.331, 4.183], [10.769, 12.686, 14.687], [12.909, 2.413, 11.325], [0.286, 4.422, 2.755], [9.423, 0.04, 9.13], [2.834, 8.396, 12.993], [6.469, 6.218, 12.911], [3.713, 4.853, 0.707], [14.649, 10.293, 10.298], [12.966, 1.868, 0.254], [3.97, 12.889, 7.177], [14.048, 2.606, 6.774], [8.553, 2.703, 12.049], [7.121, 10.558, 8.223], [4.463, 2.206, 6.312], [5.3, 9.855, 14.638], [1.788, 9.81, 5.741], [9.026, 9.465, 12.284], [0.435, 6.684, 7.515], [8.441, 14.732, 5.109], [10.87, 12.259, 5.901], [11.75, 12.335, 10.748], [14.691, 13.192, 7.166], [2.036, 1.083, 13.284], [12.293, 5.373, 5.812], [3.86, 11.942, 11.331], [0.483, 13.266, 0.778], [3.655, 8.925, 8.899]]}}, "run_times": ["melt and quench on a learned NEP in LAMMPS, and an anneal on PET-MAD-S 1.6, 6 runs (97 to 103 atoms): 793 to 879 s each on 4 vCPUs (AMD EPYC).", "r²SCAN+rVV10 relaxation in VASP, 6 runs (97 to 103 atoms): 616 to 933 s each on 16 vCPUs (AMD EPYC, Intel Xeon).", "r²SCAN response to a field in VASP, with no result, 2 runs: 59 to 64 s each on 16 vCPUs (AMD EPYC).", "r²SCAN+rVV10 elastic constants in VASP, 6 runs (97 to 103 atoms): 690 to 1,100 s each on 16 vCPUs (AMD EPYC, Intel Xeon).", "HSE06 levels in VASP, 4 runs (97 to 103 atoms): 133 to 244 s each on 16 vCPUs (AMD EPYC, Intel Xeon).", "r²SCAN optical spectrum in VASP, 4 runs (97 to 103 atoms): 364 to 557 s each on 16 vCPUs (AMD EPYC).", "r²SCAN response to a field in VASP, 2 runs (97 to 103 atoms): 1,710 to 1,745 s each on 16 vCPUs (Intel Xeon).", "r²SCAN+rVV10 force constants in VASP, 2 runs (97 to 103 atoms): 494 to 683 s each on 16 vCPUs (AMD EPYC)."]}